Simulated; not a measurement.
{"formula": "V4O7F5", "space_group": "P1", "property": "magnetic ordering temperature, exchange couplings and magnons", "method": {"name": "r²SCAN+U (U = 1 eV on V) fit to collinear orders' energies, with a classical Monte Carlo", "program": "The DFT code and UppASD 6.0.2", "known_error": "On oxides and fluorides with a U it was mostly too low, and came within a quarter of the measured ordering temperature for 7 of 9 in our first test but only 1 of 11 in a second, where it gave 0.1 to 2 times the measured one, and it was far too high for a ferromagnetic iodide."}, "notes": ["The couplings are from the energies of collinear orders, with the relaxed crystal held. 14 runs were made, in cells of up to 32 atoms. The k-meshes have 24 to 30 points.", "The magnons are from linear spin-wave theory without anisotropy.", "The Curie–Weiss temperature is much rougher than an ordering temperature, and can have the wrong sign where couplings compete.", "A coupling's neighbours are the number of such pairs that an atom of its first site has, on average.", "With the same couplings, quantum spins S would have mean-field and Curie–Weiss temperatures (S + 1)/S times as large as these classical ones.", "With a U the couplings and magnons may still be too strong. Classical spins order too low, which can hide that in the temperature.", "An element's sites are numbered as they come in the structure.", "The remaining notes are on the crystal's structure and ground state.", "r²SCAN+U can choose the wrong magnetic order, or give one to a crystal that really has none.", "A U can give moments to a compound with one d electron that really has none, as it does the metal SrVO₃, and VO₂, whose ions really pair."], "caution": "The crystal's structure or ground state is in some doubt; see the notes after the results.", "values": {"neel_temperature_K": 3.6, "mean_field_temperature_K": 7.6, "curie_weiss_temperature_K": -2.3, "model_keeps_the_order": true, "magnon_bandwidth_meV": 5.3, "fastest_magnon_speed_km_per_s": 2.3, "slowest_magnon_speed_km_per_s": 0.41, "mean_spins_with_what_they_induce_μB": {"V4": 1.0}, "chief_couplings": [{"pair": "V4–V4", "distance_Å": 5.09, "neighbours": 2, "spins": "opposed", "J_meV": 0.06}, {"pair": "V4–V4", "distance_Å": 5.26, "neighbours": 2, "spins": "opposed", "J_meV": -0.7}, {"pair": "V4–V4", "distance_Å": 5.26, "neighbours": 2, "spins": "parallel", "J_meV": 0.33}, {"pair": "V4–V4", "distance_Å": 8.73, "neighbours": 2, "spins": "parallel", "J_meV": 0.01}, {"pair": "V4–V4", "distance_Å": 8.84, "neighbours": 2, "spins": "parallel", "J_meV": 0.0}]}, "structure": {"cell": {"a": 5.091, "b": 5.256, "c": 8.729, "alpha": 73.72, "beta": 89.47, "gamma": 61.03}, "sites": [["V", "1a", 0, 0, 0], ["V", "1a", 0.1952, 0.4976, 0.7478], ["V", "1a", 0.5177, 0.9959, 0.5021], ["V", "1a", 0.771, 0.4743, 0.2517], ["O", "1a", 0.047, 0.6886, 0.873], ["O", "1a", 0.0916, 0.1857, 0.8403], ["O", "1a", 0.4696, 0.18, 0.6319], ["O", "1a", 0.5851, 0.1933, 0.3425], ["O", "1a", 0.9164, 0.6867, 0.1732], ["O", "1a", 0.9252, 0.6857, 0.5861], ["O", "1a", 0.9575, 0.1927, 0.1254], ["F", "1a", 0.0856, 0.1818, 0.4356], ["F", "1a", 0.4104, 0.6896, 0.0861], ["F", "1a", 0.4362, 0.6675, 0.6795], ["F", "1a", 0.5273, 0.6989, 0.3853], ["F", "1a", 0.5924, 0.1772, 0.9278]], "relaxed_in": "r²SCAN+U (U = 1 eV on V)", "starting_structure": "a calculated one from the Materials Project"}, "ground_state": {"method": "r²SCAN+U", "program": "dft", "energy_above_hull_meV_per_atom": 17, "magnetic_order": "antiferromagnetic"}, "notes_on_the_results": {"notes": ["They are fitted to E = −Σ J e·e over pairs of unit vectors, so a positive J favours parallel spins. There are 6 couplings, out to 8.9 Å, which take in those of longer bonds. Of the couplings, 1 is too small to tell from none, and taken as none. The fit misses the energies by 0.00 meV per spin, where those energies span 2.1 meV per spin.", "All of one atom's couplings add up to: V4 +1.97 meV. In such a sum each counts as positive where it favours this order. In the model, parallel spins lie 1.3 meV per spin above this order, with the structure held.", "In the model this order is stable against every small turn, so no spiral, canting or other order lies lower.", "The remaining notes are on the crystal's structure and ground state.", "Another structure of this formula, one from the Materials Project in space group P1 too but with its atoms arranged differently, lies 6 meV per atom below the crystal."]}, "run_times": {"this_property": ["r²SCAN+U single point, 14 runs (32 atoms, spin-polarised): from 19 s (24 k-points) to 29 s (30 k-points) on 16 vCPUs (AMD EPYC), summing to 5.7 min.", "UppASD, classical Heisenberg Monte Carlo temperature scan with the model's ground state and spin waves (2 spins and 10 couplings per cell, supercells of some thousands of spins): 25 s on 16 vCPUs (AMD EPYC).", "Together these used 97 vCPU-minutes."]}}